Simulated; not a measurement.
{"formula": "Ba4FeTaO8", "space_group": "Cmmm", "property": "lattice thermal conductivity", "of": {"temperature_K": 300}, "method": {"name": "the phonons' Boltzmann equation with three-phonon, four-phonon and isotope scattering but none by spins, and wave-like tunnelling between branches, on forces from r²SCAN+U", "program": "The DFT code, phono3py 4.13 and FourPhonon 1.3, with our own scripts for the force constants", "known_error": "In our test of r²SCAN near 300 K on 44 crystals that are bonded in three dimensions, it lay typically 13% above single crystals' measured values and 50% above polycrystals', and one in ten was off by a factor of 2. None of those was a metal or a magnet, or held hydrogen."}, "notes": ["The crystal is taken as perfectly ordered, and any mixing of its elements on one kind of site, as in a solid solution, would usually lower the conductivity, and greatly if their masses differ widely.", "The conductivity is a mean over directions, for the perfect lattice as it is at 0 K, whether or not that survives to this temperature.", "The force constants were fitted to the forces in 50 randomly displaced supercells, with Born charges found by perturbation theory with PBEsol+U, on the crystal as relaxed in that, with a U of 3.5 eV on Fe.", "The strongest bonds set the cubic forces' share, which says little of a loosely held atom.", "The carriers' medians are weighted by the heat that each mode carries, and that of the free path needn't be the product of the other two. These medians follow whichever modes still carry the heat, so more scattering can raise them.", "Branches are counted from the lowest at each wavevector.", "The phonons' mesh has 486 wavevectors, and a listed mode's share of the heat is that of all its equivalent wavevectors together. The modes nearest Γ also stand for the longer waves that the mesh misses, so their shares, and those of the lowest frequencies, depend on the mesh.", "Tunnelling between branches is in the conductivity, and is left out of the shares of the heat and of the medians.", "An element's sites are numbered in the order in which the structure lists them.", "The heat capacity and the diffusivity too are the vibrations' alone.", "Wavevectors q are in the reciprocal axes of the conventional cell. After ≡ comes the shortest equivalent one.", "The values leave out spin–orbit coupling.", "The remaining notes are on the crystal's structure and ground state.", "In our tests on oxides, the gap in r²SCAN with a U missed measured ones by 0.5 eV on average, and was about as often too wide as too narrow.", "r²SCAN+U can choose the wrong magnetic order, or give one to a crystal that really has none."], "structure": {"cell": {"a": 5.761, "b": 13.352, "c": 5.758}, "sites": [["Ba", "4i", 0, 0.3531, 0], ["Ba", "4j", 0, 0.1445, 0.5], ["Fe", "2a", 0, 0, 0], ["Ta", "2c", 0.5, 0, 0.5], ["O", "4i", 0, 0.1522, 0], ["O", "4j", 0, 0.3489, 0.5], ["O", "8o", 0.2556, 0, 0.2566]], "relaxed_in": "r²SCAN+U (U = 2.5 eV on Fe)", "starting_structure": "a calculated one, made by putting other elements into a structure from the Materials Project or the Crystallography Open Database and relaxing it with the learned potential PET-OMat"}, "values": {"conductivity_W_per_m_K": 4.5, "conductivity_by_axis_W_per_m_K": {"a": 5.0, "b": 3.6, "c": 4.8}, "isotopically_pure_conductivity_W_per_m_K": 4.5, "conductivity_in_100_nm_grains_W_per_m_K": 3.0, "conductivity_by_axis_within_one_100_nm_grain_W_per_m_K": {"a": 3.6, "b": 2.1, "c": 3.4}, "frequency_below_which_heat_is_carried_in_100_nm_grains_cm-1": {"50%": 65, "90%": 270}, "percent_of_heat_by_the_lowest_three_branches_in_100_nm_grains": 60, "lattice_thermal_diffusivity_mm2_per_s": 2.0, "isochoric_heat_capacity_MJ_per_m3_K": 2.22, "heat_carriers": {"median_free_path_nm": 41, "median_speed_km_per_s": 2.5, "median_lifetime_ps": 14, "percent_of_heat_capacity_that_carries_half_the_heat": 0.71}, "frequency_below_which_heat_is_carried_cm-1": {"50%": 52, "90%": 219}, "percent_of_heat_by_frequency_cm-1": {"0 to 50": 48, "50 to 100": 29, "100 to 150": 9, "150 to 200": 3, "200 to 250": 4, "250 to 300": 2, "300 to 350": 1, "over 350": 4}, "percent_of_heat_by_branch": {"1": 28, "2": 22, "3": 23, "4": 1, "5": 1, "6": 1, "7 to 42": 24}, "modes_that_carry_the_most_heat": [{"branch": 3, "at": "q = (1/9, 1/3, 1/9)", "equivalent_wavevectors": 8, "frequency_cm-1": 60, "speed_km_per_s": 4.5, "lifetime_ps": 15, "percent_of_heat": 3.3}, {"branch": 3, "at": "q = (1/9, 1/3, 0)", "equivalent_wavevectors": 4, "frequency_cm-1": 52, "speed_km_per_s": 4.6, "lifetime_ps": 21, "percent_of_heat": 2.8}, {"branch": 3, "at": "q = (0, 1/3, 1/9)", "equivalent_wavevectors": 4, "frequency_cm-1": 52, "speed_km_per_s": 4.6, "lifetime_ps": 20, "percent_of_heat": 2.8}, {"branch": 1, "at": "q = (0, 1/3, 0)", "equivalent_wavevectors": 2, "frequency_cm-1": 21, "speed_km_per_s": 2.4, "lifetime_ps": 110, "percent_of_heat": 2.8}, {"branch": 2, "at": "q = (0, 1/3, 0)", "equivalent_wavevectors": 2, "frequency_cm-1": 21, "speed_km_per_s": 2.4, "lifetime_ps": 110, "percent_of_heat": 2.7}, {"branch": 3, "at": "q = (0, 0, 1/9)", "equivalent_wavevectors": 2, "frequency_cm-1": 34, "speed_km_per_s": 5.2, "lifetime_ps": 33, "percent_of_heat": 2.7}, {"branch": 1, "at": "q = (1/9, 0, 1/9)", "equivalent_wavevectors": 4, "frequency_cm-1": 23, "speed_km_per_s": 2.7, "lifetime_ps": 64, "percent_of_heat": 2.6}, {"branch": 3, "at": "q = (1/9, 0, 0)", "equivalent_wavevectors": 2, "frequency_cm-1": 34, "speed_km_per_s": 5.2, "lifetime_ps": 32, "percent_of_heat": 2.6}], "heat_capacity_weighted_anharmonic_linewidth_percent_of_frequency": 2.6, "cubic_forces_at_classical_thermal_displacements_percent_of_harmonic": 15, "four_phonon_percent_of_heat_carrying_phonons_scattering": 6, "tunnelling_percent_of_conductivity": 8}, "ground_state": {"method": "r²SCAN+U", "program": "dft", "energy_above_hull_meV_per_atom": 0, "magnetic_order": "antiferromagnetic"}, "notes_on_the_results": {"notes": ["The forces are those of the antiferromagnetic state that was calculated, at 0 K. Its spins then have less symmetry than the crystal, so the fit averages the force constants over their domains, and misses the harmonic forces by 1.3%. Heat that the spins carry is left out, and so is their scattering of phonons. That scattering would lower the lattice's part, above all where the spins are disordered. In our test at 300 K, MnF₂, MnO and MnTe, and NiO and Fe₂O₃ with a U, came out at 0.7 to 1.4 times their measured conductivities, but Cr₂O₃ at 3.4 times.", "The conductivity would be 7% higher without four-phonon scattering, and 1% lower in the relaxation-time approximation.", "Our own correction for the longest sound waves, which phono3py's mesh samples poorly, gives 15% of the conductivity.", "The grains' walls are taken to scatter every phonon. The conductivity in grains includes 0.37 W/(m K) of tunnelling, which was calculated again with the walls' scattering added to the modes' widths. The values by axis within one grain include tunnelling.", "Tunnelling isn't calculated again for the mean values without four-phonon scattering and with one isotope of each element, but is held at 0.36 W/(m K).", "By the fitted force constants, the lowest optical mode at Γ is 86 cm⁻¹, with 91% of its kinetic energy on Ba (58% on Ba2 and 33% on Ba1); and the lowest mode of the waves that double the cell, at the zone-boundary point q = (1, 0, 0) ≡ (0, 1, 0), is 47 cm⁻¹, moving the atoms mostly along a, with 52% of its kinetic energy on Ba (30% on Ba2 and 22% on Ba1), 26% on Ta and 15% on O. A mode can be low because its atoms are heavy, so these shares needn't show which atom is held most loosely.", "A separate calculation of its harmonic spectrum, by frozen waves, found no imaginary mode at its own wavevectors."]}, "run_times": {"this_property": ["Drawing of randomly displaced supercells: 3 s on 4 vCPUs (AMD EPYC).", "r²SCAN+U single point, 45 runs (spin-polarised): from 36 s (84 atoms, 2 k-points) to 13 min (140 atoms, 4 k-points) on 4 vCPUs, summing to 2.0 h.", "r²SCAN+U single point, 5 runs (spin-polarised): from 46 s (84 atoms, 4 k-points) to 2.5 min (140 atoms, 6 k-points) on 16 vCPUs, summing to 8.1 min.", "r²SCAN+U single point, 4 runs (140 atoms, 6 k-points, spin-polarised): 5 to 6 s each on one H100 GPU, summing to 23 s.", "PBEsol+U single point (28 atoms, 24 k-points, spin-polarised): 25 s on 4 vCPUs (AMD EPYC 9R45).", "PBEsol+U single point (28 atoms, 96 k-points, spin-polarised): 15 s on 16 vCPUs (AMD EPYC).", "PBEsol+U relaxation (28 atoms, 24 k-points, spin-polarised, 5 steps): 42 s on 4 vCPUs (AMD EPYC 9R45).", "PBEsol+U single point with band energies, 2 runs (28 atoms, 96 k-points, spin-polarised): 77 s (bands at 63 k-points) and 86 s (bands at 57 k-points) on 4 vCPUs (AMD EPYC 9R45).", "PBEsol+U DFPT permittivity and Born charges with their ground state (28 atoms, 36 k-points, 144-point k-mesh for the field's response in a reduced basis, spin-polarised): 3.1 min on one H100 GPU.", "phono3py and FourPhonon, phonon Boltzmann transport with three-phonon scattering and randomly sampled four-phonon processes, after a fit of force constants to given forces (14 atoms, 486 three-phonon q-points): 2.9 min on 16 vCPUs (AMD EPYC).", "Together these used 11 vCPU-hours and 3.5 min of an H100."]}}